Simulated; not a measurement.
{"formula": "Na2CoO3", "space_group": "C2/m", "property": "refractive index and optical absorption", "method": {"name": "r²SCAN+U by independent particles, moved to HSE06's gap, without excitons, local fields, phonons or spin–orbit coupling", "program": "dft", "known_error": "We have no test on magnets, and in our tests on 54 other crystals with direct gaps over 1.2 eV, it missed the refractive index measured below the gap by 3% on average."}, "notes": ["In a magnet one shift for all transitions is crude, and those within an ion's own shell, which colour many such crystals, are missing.", "The onsets share the error of HSE06's gap. In our tests on 44 magnetic insulators of 3d metals, HSE06 missed the measured gap, mostly an edge of absorption, by 0.7 eV on average, and was usually too wide.", "Coordinates of k are in the reciprocal axes of the conventional cell.", "The remaining notes are on the crystal's structure and ground state.", "In our tests on oxides, the gap in r²SCAN with a U missed measured ones by 0.5 eV on average, and was about as often too wide as too narrow.", "r²SCAN+U can choose the wrong magnetic order, or give one to a crystal that really has none."], "values": {"refractive_index_at_long_wavelengths": 2.32, "electronic_permittivity": 5.36, "refractive_index_at_589_nm": 2.53, "refractive_index_at_589_nm_by_polarisation": {"at 9° from c": 2.26, "nearly perpendicular to the bc plane": 2.6, "along b": 2.69}, "birefringence_at_long_wavelengths": 0.324, "birefringence_at_589_nm": 0.427, "abbe_number": 7.0, "onset_of_direct_absorption_at_1_per_μm_eV": 2.86, "onset_above_band_gap_eV": 0.12, "onset_of_direct_absorption_at_10_per_μm_eV": 3.22, "direct_absorption_at_589_nm_per_μm": 0, "efficiency_of_an_ideal_solar_cell_0.5_μm_thick_by_direct_absorption_percent": 5.9}, "structure": {"cell": {"a": 5.151, "b": 8.874, "c": 5.576, "beta": 108.92}, "sites": [["Na", "2a", 0, 0, 0], ["Na", "2d", 0, 0.5, 0.5], ["Na", "4g", 0, 0.344, 0], ["Co", "4h", 0, 0.1711, 0.5], ["O", "4i", 0.1894, 0, 0.6973], ["O", "8j", 0.2502, 0.1916, 0.3008]], "relaxed_in": "r²SCAN+U (U = 2.3 eV on Co)", "starting_structure": "a calculated one from the Alexandria database"}, "ground_state": {"method": "r²SCAN+U", "program": "dft", "energy_above_hull_meV_per_atom": 43, "magnetic_order": "antiferromagnetic"}, "notes_on_the_results": {"notes": ["Every transition is moved up by 1.29 eV, which makes the least direct gap 2.86 eV, as in HSE06. The band gap in HSE06 is 2.73 eV, and without phonons nothing is absorbed between the two.", "The transition across r²SCAN+U's least direct gap, at a point near k = (0.11, 0.99, 0.16), is weak: its Kane energy 2|p|²/m is 0.09 eV, as a mean over polarisations. No transition at that point up to 3.0 eV higher has a mean Kane energy of 1 eV.", "Some polarisation reaches 1 per μm at 2.86 eV, and at 3.08 eV all of them do, a spread of 0.23 eV. The first polarisation lies at 29° from a and the last at 33° from c, 75° apart.", "Up to 10 eV, the mean ε₂, smoothed by 0.1 eV, has peaks of 8.8 at 4.4 eV, 7.2 at 5.1 eV, 5.9 at 6.0 eV and 1.4 at 9.0 eV.", "Sunlight (AM1.5G) offers 3.7 mA/cm² above the band gap of 2.73 eV, of which a film 500 nm thick on a mirror, with no reflection at its front, absorbs 2.6 by direct transitions. With only the radiative loss of a perfect absorber with that gap, a film's efficiency would be 5.9%."]}, "run_times": {"this_property": ["HSE06 single point with band energies (12 atoms, 63 k-points, bands at 7 k-points, spin-polarised): 88 s on 16 vCPUs (Intel Xeon).", "r²SCAN+U single point with independent-particle optics (12 atoms, 336 k-points, 168-point k-mesh for the optics, 93 bands, k·p interpolation between the k-points, spin-polarised): 55 s on 16 vCPUs (Intel Xeon).", "r²SCAN+U single point with independent-particle optics (12 atoms, 336 k-points, 1 k-point for the optics, 27 empty bands, spin-polarised): 99 s on 16 vCPUs (Intel Xeon).", "Together these used 65 vCPU-minutes."]}}